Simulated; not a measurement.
{"material": "amorphous Si₂₅Sb₁₀As₇Se₅₈", "family": "infrared chalcogenide glasses", "design": {"base": "Se", "second": "Sb", "second_percent": 10, "third": "As", "third_percent": 7, "fourth": "Si", "fourth_percent": 25}, "nominal_atomic_percent": {"As": 7.0, "Sb": 10.0, "Se": 58.0, "Si": 25.0}, "method": "One cell of this glass, which learned potentials quenched from the melt and DFT then relaxed. One cell's values scatter about the glass's. The melts were cooled under a load, which was chosen to bring six trial glasses near their measured densities. So fast a quench leaves more disorder than a real glass has, and the composition may really crystallise or unmix. VASP then calculated the cells in r²SCAN+rVV10 at one k-point, without spin. A learned potential proposes how the ions follow a strain or a field, and directions in which it slides are pinned. That can leave one cell's modulus a fifth too high. The moduli are Voigt's averages, an upper bound. Neighbours are counted within 0.4 Å of the sum of their covalent radii but not across four-membered rings, and their means are over the atoms. The mean bond length averages each kind of bond's median. The formation energy is from the elements' crystals and molecules, with no correction. The electrons' responses are plain r²SCAN's. The spectrum is of independent electrons on a finer mesh, with the empty bands raised by HSE06's shift. Tauc's line is fitted where α is 100,000 to 400,000 per cm. The index is at 1550 nm, from that spectrum alone. The index leaves out the defects' absorption, below the Tauc gap or under 0.25 eV in r²SCAN. A nearly gapless cell's index can be a fifth from the others'.", "check_against_measurements": {"summary": "Against measurements on chalcogenide films and glasses, this method's mean error, and its root-mean-square error in a change, were: density 3% low and 4% (32 cases, and 1 with no value); Young's modulus 14% low and 20% (32 cases); index 7% high and 11% (18 cases); dielectric constant κ 4% high and 24% (8 cases, and 2 with no value); Tauc gap 22% low and 29% (27 cases). Over amorphous materials of all sorts, they were 1% high and 2% for 50 bond lengths, and 1% high and 13% for 53 coordination numbers. Between like materials the Tauc gap did no better than predicting no change. There were too few cases to judge dielectric constant κ. No formation energy or thermal conductivity was compared.", "properties": {"density": {"bar": "met", "least_change_taken_as_resolved": "10%"}, "Young's modulus": {"bar": "missed, with an error in a change of 20%, against a bar of 13% and 44% for predicting no change", "least_change_taken_as_resolved": "22%"}, "refractive index": {"bar": "missed, with an error in a change of 11%, against a bar of 3.5% and 22% for predicting no change", "least_change_taken_as_resolved": "13%"}, "mean bond length": {"bar": "missed, with an error in a change of 2.7% among films, against a bar of 2% and 22% for predicting no change", "least_change_taken_as_resolved": "4%"}, "mean coordination number": {"bar": "missed, with an error in a change of 13% (15% among films), against a bar of 10% and 69% for predicting no change", "least_change_taken_as_resolved": "17%"}}, "failed": {"Tauc gap, between like materials": "an error in a change of 29%, against a bar of 9% and 24% for predicting no change"}}, "atoms_in_the_cell": {"As": 7, "Sb": 9, "Se": 56, "Si": 24}, "density_g_per_cm3": 3.897, "youngs_modulus_gpa": 15.113, "mean_coordination": 2.667, "mean_bond_length_angstrom": 2.377, "formation_energy_ev_per_atom": -0.31, "refractive_index": 2.507, "tauc_gap_ev": 1.655, "bulk_modulus_gpa": 13.361, "shear_modulus_gpa": 5.762, "hse06_gap_between_levels_at_gamma_ev": 1.175, "failures": ["It gave no response to a field. Its ε∞ was very uneven or far too large, as a level in the gap can make it, and is left out."], "structure_from_the_learned_potential": {"cubic_cell_side_angstrom": 14.159, "positions_angstrom": {"As": [[3.664, 4.508, 4.339], [11.026, 4.562, 7.884], [8.894, 2.563, 5.842], [13.504, 11.519, 5.289], [11.581, 0.683, 7.52], [3.683, 11.072, 5.597], [11.397, 2.814, 6.173]], "Sb": [[10.784, 7.357, 4.289], [3.179, 7.564, 9.41], [2.212, 3.605, 6.447], [4.713, 3.379, 7.873], [3.03, 0.759, 5.642], [7.003, 13.499, 13.392], [8.429, 3.883, 8.152], [5.785, 1.399, 6.042], [1.074, 4.333, 10.288]], "Se": [[0.061, 0.458, 11.792], [3.129, 11.109, 1.712], [4.843, 13.487, 11.916], [9.968, 13.907, 4.058], [1.791, 11.538, 10.832], [10.389, 5.815, 13.94], [0.541, 8.494, 1.678], [3.782, 7.382, 2.095], [6.129, 11.159, 14.153], [4.99, 4.415, 0.889], [0.296, 9.825, 8.028], [9.747, 9.246, 13.029], [7.571, 5.712, 6.484], [14.031, 11.299, 13.735], [11.537, 8.67, 2.159], [12.947, 1.69, 2.745], [12.197, 11.706, 10.44], [1.842, 3.766, 2.899], [3.005, 8.883, 13.045], [1.401, 5.972, 8.278], [13.091, 12.12, 2.996], [2.74, 2.079, 13.704], [6.529, 9.141, 3.2], [5.493, 2.953, 4.009], [12.873, 5.133, 11.039], [5.895, 9.03, 10.902], [8.078, 5.926, 2.918], [5.447, 11.789, 8.583], [11.378, 8.38, 8.899], [8.528, 11.619, 10.291], [14.016, 2.56, 8.815], [11.055, 14.146, 13.953], [7.387, 0.914, 9.472], [11.578, 5.068, 3.314], [13.927, 8.372, 11.476], [8.495, 6.222, 10.959], [4.476, 7.564, 7.134], [9.232, 11.379, 1.972], [2.732, 0.031, 3.225], [9.346, 2.699, 1.597], [11.389, 10.648, 5.99], [6.188, 12.667, 3.56], [13.125, 7.369, 5.531], [8.276, 12.711, 6.697], [6.002, 0.87, 1.103], [6.698, 7.279, 13.972], [4.569, 5.749, 10.738], [10.795, 1.919, 10.767], [12.669, 3.133, 13.786], [3.634, 1.562, 9.441], [1.523, 5.482, 13.731], [2.006, 9.424, 4.915], [2.337, 12.687, 6.79], [13.259, 14.043, 5.92], [6.201, 2.858, 12.022], [7.952, 9.059, 7.663]], "Si": [[13.022, 9.647, 9.825], [12.206, 14.026, 3.841], [12.108, 3.487, 9.675], [9.849, 4.935, 1.832], [6.456, 6.922, 10.184], [6.601, 7.219, 7.872], [2.761, 3.977, 0.822], [8.762, 7.177, 13.039], [13.989, 12.363, 11.708], [7.403, 12.921, 8.788], [12.208, 1.316, 12.484], [6.98, 11.109, 2.102], [12.57, 8.963, 7.034], [3.897, 12.251, 3.505], [5.454, 1.131, 10.728], [2.454, 9.186, 2.713], [6.977, 10.245, 9.329], [5.003, 2.407, 13.937], [2.171, 7.446, 0.496], [11.416, 1.881, 1.053], [7.741, 7.875, 1.747], [9.598, 0.354, 6.261], [1.134, 9.97, 12.37], [9.587, 9.252, 1.174]]}}, "structure_relaxed_by_dft": {"cubic_cell_side_angstrom": 14.198, "positions_angstrom": {"As": [[2.759, 4.712, 4.609], [11.06, 4.424, 8.107], [8.959, 2.911, 5.555], [13.409, 11.53, 5.483], [11.387, 0.803, 7.444], [3.472, 10.943, 5.752], [11.678, 2.975, 6.239]], "Sb": [[10.76, 7.483, 4.152], [3.222, 7.532, 9.326], [2.134, 2.823, 6.413], [4.734, 3.512, 7.558], [3.619, 0.39, 5.842], [7.09, 13.385, 13.431], [8.352, 3.908, 7.95], [6.026, 2.29, 5.278], [1.188, 4.166, 10.333]], "Se": [[0.141, 0.321, 12.072], [3.036, 10.91, 1.822], [4.993, 13.654, 11.907], [10.005, 13.871, 3.961], [1.783, 11.437, 10.949], [10.42, 5.777, 13.806], [0.512, 8.205, 1.684], [3.772, 7.218, 2.194], [5.886, 11.185, 14.168], [5.146, 4.193, 1.181], [0.091, 9.759, 8.119], [9.693, 9.274, 12.946], [8.063, 6.098, 6.514], [14.099, 11.147, 13.887], [11.539, 8.796, 1.993], [13.016, 1.719, 2.969], [12.224, 11.678, 10.643], [1.846, 3.371, 2.799], [3.026, 8.773, 13.127], [1.5, 5.827, 8.349], [13.218, 12.155, 3.138], [2.966, 1.933, 13.766], [6.523, 9.019, 3.092], [5.159, 4.707, 4.719], [13.035, 4.969, 11.177], [6.043, 9.276, 10.797], [8.153, 5.899, 2.79], [5.405, 12.14, 8.549], [11.198, 8.437, 9.09], [8.652, 11.87, 9.887], [14.075, 2.351, 9.015], [11.194, 14.134, 0.033], [7.616, 1.121, 9.618], [11.697, 5.239, 3.183], [13.963, 8.256, 11.543], [8.592, 6.317, 10.808], [4.538, 7.554, 7.049], [9.067, 11.403, 1.816], [2.809, 14.132, 3.421], [9.474, 2.745, 1.624], [11.195, 10.675, 6.08], [6.076, 12.458, 3.629], [12.908, 7.379, 5.671], [7.83, 13.354, 6.428], [6.229, 0.756, 1.146], [6.718, 7.169, 13.871], [4.796, 5.873, 10.642], [10.885, 1.794, 11.029], [12.841, 3.084, 13.97], [3.871, 1.666, 9.399], [1.86, 5.324, 13.666], [1.848, 9.248, 4.995], [2.015, 12.531, 6.781], [13.181, 14.029, 6.075], [6.342, 2.97, 12.181], [7.819, 9.391, 7.377]], "Si": [[12.954, 9.586, 9.982], [12.254, 14.038, 3.926], [12.189, 3.314, 9.869], [9.964, 4.985, 1.721], [6.585, 7.161, 10.068], [6.703, 7.432, 7.747], [2.928, 3.818, 0.868], [8.788, 7.159, 12.934], [14.053, 12.274, 11.891], [7.373, 13.295, 8.642], [12.328, 1.234, 12.711], [6.822, 11.034, 2.035], [12.335, 8.993, 7.168], [3.768, 12.102, 3.612], [5.62, 1.315, 10.771], [2.358, 8.982, 2.811], [6.958, 10.538, 9.133], [5.21, 2.324, 14.067], [2.238, 7.282, 0.522], [11.557, 1.88, 1.214], [7.744, 7.824, 1.602], [9.511, 0.658, 5.988], [1.135, 9.842, 12.468], [9.549, 9.285, 1.047]]}}, "run_times": ["melt and quench on a learned NEP in LAMMPS, and an anneal on PET-MAD-S 1.6, 6 runs (96 to 102 atoms): 1,076 to 1,163 s each on 4 vCPUs (AMD EPYC).", "r²SCAN+rVV10 relaxation in VASP, 6 runs (96 to 102 atoms): 604 to 1,930 s each on 16 vCPUs (AMD EPYC, Intel Xeon).", "r²SCAN response to a field in VASP, 3 runs (96 to 102 atoms): 888 to 1,573 s each on 16 vCPUs (Intel Xeon).", "r²SCAN+rVV10 force constants in VASP, 3 runs (96 to 102 atoms): 414 to 614 s each on 16 vCPUs (AMD EPYC, Intel Xeon).", "r²SCAN+rVV10 elastic constants in VASP, 5 runs (96 to 102 atoms): 804 to 1,635 s each on 16 vCPUs (AMD EPYC, Intel Xeon).", "HSE06 levels in VASP, 4 runs (96 to 102 atoms): 127 to 1,504 s each on 16 vCPUs (AMD EPYC, Intel Xeon).", "r²SCAN optical spectrum in VASP, 4 runs (96 to 102 atoms): 371 to 811 s each on 16 vCPUs (AMD EPYC, Intel Xeon).", "r²SCAN response to a field in VASP, with no result: 125 s on 16 vCPUs (Intel Xeon).", "r²SCAN+rVV10 elastic constants in VASP, with no result: 844 s on 16 vCPUs (Intel Xeon)."]}